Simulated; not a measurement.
{"series": "A free film of tetragonal (P4₂/nmc) ZrO2 with (110) faces, 2 layers of cations thick, at its crystal's own lattice, with both faces ended alike", "what_changes": "the ending", "about": "These values are gathered from the members' own records, and the series may have further members that aren't given here. A pair of members is compared in the methods that have both. The methods disagree on it if two put it in opposite orders, each by more than any stated margin, and it's otherwise too close to tell if one is within that margin. Signs are counted likewise. A percentage is null where the mean size is within the margin. Agreement between methods doesn't show that they're right.", "quantities": [{"quantity": "the film's gap, in eV", "methods_and_checks": [{"for": ["bare"], "about": "Single points, in VASP unless another code is named, on r²SCAN+rVV10 structures that the learned potential PET-MAD searched, at 0 K with static nuclei. One-shot HSE06 is HSE06's energy and levels on r²SCAN+rVV10's orbitals, without self-consistency. The crystals' ionisation energies in HSE06, one-shot or self-consistent, against 9 from photoemission on oxides and GaN: 7% off on average (our mark is 10%), and 3 are too large in size; the changes between them are 71% off (mark 50%), and 24 of 27 go the right way. This missed our marks. A search with twice the effort, from another seed, found a lower form, by over 0.02 J/m², in 0 of 40 bare films that keep their phase. The largest gain was 0.00 J/m², or 0% of their mean surface energy. The records give the forms so found, but a film with no such start may have missed as much. One-shot gaps are wider than self-consistent ones by 10% in TiO2, 32% in CeO2, and within 5% of them in our other compounds that had both."}, {"for": ["2 × (H2O taken up) on each face"], "about": "Single points, in VASP unless another code is named, on r²SCAN+rVV10 structures that the learned potential PET-MAD searched, at 0 K with static nuclei. One-shot HSE06 is HSE06's energy and levels on r²SCAN+rVV10's orbitals, without self-consistency. The crystals' ionisation energies in HSE06, one-shot or self-consistent, against 9 from photoemission on oxides and GaN: 7% off on average (our mark is 10%), and 3 are too large in size; the changes between them are 71% off (mark 50%), and 24 of 27 go the right way. This missed our marks. A search with twice the effort, from another seed, found a lower form, by over 0.02 J/m², in 3 of 34 films with an ending or moved ions that keep their phase. The largest gain was 0.09 J/m², or 8% of their mean surface energy. The records give the forms so found, but a film with no such start may have missed as much. With hydrogen on the faces, the levels depend on which of several nearly tied arrangements is lowest. In 33 of our first 94 watered films with several forms, those within 0.1 eV of each other differed by over 0.5 eV in the vacuum's step, and by up to 1.9 eV, or 30% of an ionisation energy. One-shot gaps are wider than self-consistent ones by 10% in TiO2, 32% in CeO2, and within 5% of them in our other compounds that had both."}, {"for": ["2 × (O replaced by 2 F) on each face"], "about": "Single points, in VASP unless another code is named, on r²SCAN+rVV10 structures that the learned potential PET-MAD searched, at 0 K with static nuclei. One-shot HSE06 is HSE06's energy and levels on r²SCAN+rVV10's orbitals, without self-consistency. The crystals' ionisation energies in HSE06, one-shot or self-consistent, against 9 from photoemission on oxides and GaN: 7% off on average (our mark is 10%), and 3 are too large in size; the changes between them are 71% off (mark 50%), and 24 of 27 go the right way. This missed our marks. A search with twice the effort, from another seed, found a lower form, by over 0.02 J/m², in 3 of 34 films with an ending or moved ions that keep their phase. The largest gain was 0.09 J/m², or 8% of their mean surface energy. The records give the forms so found, but a film with no such start may have missed as much. One-shot gaps are wider than self-consistent ones by 10% in TiO2, 32% in CeO2, and within 5% of them in our other compounds that had both."}], "members": [{"member": "bare", "note": "It keeps its phase only while its symmetry is held.", "r²SCAN+rVV10": 2.52, "one-shot HSE06": 3.54, "HSE06": 3.47}, {"member": "2 × (H2O taken up) on each face", "r²SCAN+rVV10": 4.82, "one-shot HSE06": 5.97, "HSE06": 5.74}, {"member": "2 × (O replaced by 2 F) on each face", "note": "It has left its phase, as it was cut.", "r²SCAN+rVV10": 4.65, "one-shot HSE06": 5.91, "HSE06": 5.81}], "agreement": {"margin": 0.05, "all methods": {"on_each_member's_sign": {"agree": 3, "disagree": 0}, "on_each_pair's_order": {"agree": 2, "disagree": 1}}, "one-shot HSE06 against r²SCAN+rVV10": {"on_each_member's_sign": {"agree": 3, "disagree": 0}, "on_each_pair's_order": {"agree": 3, "disagree": 0}, "mean_difference": 1.14, "mean_absolute_difference_as_percent_of_the_mean_size": 28.6, "mean_absolute_difference_in_changes_between_members_as_percent_of_their_mean_size": 10.4}, "HSE06 against r²SCAN+rVV10": {"on_each_member's_sign": {"agree": 3, "disagree": 0}, "on_each_pair's_order": {"agree": 2, "disagree": 1}, "mean_difference": 1.01, "mean_absolute_difference_as_percent_of_the_mean_size": 25.3, "mean_absolute_difference_in_changes_between_members_as_percent_of_their_mean_size": 10.4}}}, {"quantity": "the crystal's ionisation energy through the film's faces, as their mean, in eV", "methods_and_checks": [{"for": ["bare"], "about": "Single points, in VASP unless another code is named, on r²SCAN+rVV10 structures that the learned potential PET-MAD searched, at 0 K with static nuclei. One-shot HSE06 is HSE06's energy and levels on r²SCAN+rVV10's orbitals, without self-consistency. The crystals' ionisation energies in HSE06, one-shot or self-consistent, against 9 from photoemission on oxides and GaN: 7% off on average (our mark is 10%), and 3 are too large in size; the changes between them are 71% off (mark 50%), and 24 of 27 go the right way. This missed our marks. A search with twice the effort, from another seed, found a lower form, by over 0.02 J/m², in 0 of 40 bare films that keep their phase. The largest gain was 0.00 J/m², or 0% of their mean surface energy. The records give the forms so found, but a film with no such start may have missed as much. One-shot gaps are wider than self-consistent ones by 10% in TiO2, 32% in CeO2, and within 5% of them in our other compounds that had both."}, {"for": ["2 × (H2O taken up) on each face"], "about": "Single points, in VASP unless another code is named, on r²SCAN+rVV10 structures that the learned potential PET-MAD searched, at 0 K with static nuclei. One-shot HSE06 is HSE06's energy and levels on r²SCAN+rVV10's orbitals, without self-consistency. The crystals' ionisation energies in HSE06, one-shot or self-consistent, against 9 from photoemission on oxides and GaN: 7% off on average (our mark is 10%), and 3 are too large in size; the changes between them are 71% off (mark 50%), and 24 of 27 go the right way. This missed our marks. A search with twice the effort, from another seed, found a lower form, by over 0.02 J/m², in 3 of 34 films with an ending or moved ions that keep their phase. The largest gain was 0.09 J/m², or 8% of their mean surface energy. The records give the forms so found, but a film with no such start may have missed as much. With hydrogen on the faces, the levels depend on which of several nearly tied arrangements is lowest. In 33 of our first 94 watered films with several forms, those within 0.1 eV of each other differed by over 0.5 eV in the vacuum's step, and by up to 1.9 eV, or 30% of an ionisation energy. One-shot gaps are wider than self-consistent ones by 10% in TiO2, 32% in CeO2, and within 5% of them in our other compounds that had both."}, {"for": ["2 × (O replaced by 2 F) on each face"], "about": "Single points, in VASP unless another code is named, on r²SCAN+rVV10 structures that the learned potential PET-MAD searched, at 0 K with static nuclei. One-shot HSE06 is HSE06's energy and levels on r²SCAN+rVV10's orbitals, without self-consistency. The crystals' ionisation energies in HSE06, one-shot or self-consistent, against 9 from photoemission on oxides and GaN: 7% off on average (our mark is 10%), and 3 are too large in size; the changes between them are 71% off (mark 50%), and 24 of 27 go the right way. This missed our marks. A search with twice the effort, from another seed, found a lower form, by over 0.02 J/m², in 3 of 34 films with an ending or moved ions that keep their phase. The largest gain was 0.09 J/m², or 8% of their mean surface energy. The records give the forms so found, but a film with no such start may have missed as much. One-shot gaps are wider than self-consistent ones by 10% in TiO2, 32% in CeO2, and within 5% of them in our other compounds that had both."}], "members": [{"member": "bare", "note": "It keeps its phase only while its symmetry is held.", "r²SCAN+rVV10": 7.48, "one-shot HSE06": 8.22, "HSE06": 8.23}, {"member": "2 × (H2O taken up) on each face", "r²SCAN+rVV10": 6.05, "one-shot HSE06": 6.77, "HSE06": 6.74}, {"member": "2 × (O replaced by 2 F) on each face", "note": "It has left its phase, as it was cut."}], "agreement": {"margin": 0.05, "all methods": {"on_each_member's_sign": {"agree": 2, "disagree": 0}, "on_each_pair's_order": {"agree": 1, "disagree": 0}}, "one-shot HSE06 against r²SCAN+rVV10": {"on_each_member's_sign": {"agree": 2, "disagree": 0}, "on_each_pair's_order": {"agree": 1, "disagree": 0}, "mean_difference": 0.73, "mean_absolute_difference_as_percent_of_the_mean_size": 10.8, "mean_absolute_difference_in_changes_between_members_as_percent_of_their_mean_size": 1.4}, "HSE06 against r²SCAN+rVV10": {"on_each_member's_sign": {"agree": 2, "disagree": 0}, "on_each_pair's_order": {"agree": 1, "disagree": 0}, "mean_difference": 0.72, "mean_absolute_difference_as_percent_of_the_mean_size": 10.6, "mean_absolute_difference_in_changes_between_members_as_percent_of_their_mean_size": 4.2}}}, {"quantity": "the mean surface stress, in N/m", "methods_and_checks": [{"for": ["bare"], "about": "Single points, in VASP unless another code is named, on r²SCAN+rVV10 structures that the learned potential PET-MAD searched, at 0 K with static nuclei. One-shot HSE06 is HSE06's energy and levels on r²SCAN+rVV10's orbitals, without self-consistency. It hasn't been checked against measurements. A search with twice the effort, from another seed, found a lower form, by over 0.02 J/m², in 0 of 40 bare films that keep their phase. The largest gain was 0.00 J/m², or 0% of their mean surface energy. The records give the forms so found, but a film with no such start may have missed as much."}, {"for": ["2 × (H2O taken up) on each face", "2 × (O replaced by 2 F) on each face"], "about": "Single points, in VASP unless another code is named, on r²SCAN+rVV10 structures that the learned potential PET-MAD searched, at 0 K with static nuclei. One-shot HSE06 is HSE06's energy and levels on r²SCAN+rVV10's orbitals, without self-consistency. It hasn't been checked against measurements. A search with twice the effort, from another seed, found a lower form, by over 0.02 J/m², in 3 of 34 films with an ending or moved ions that keep their phase. The largest gain was 0.09 J/m², or 8% of their mean surface energy. The records give the forms so found, but a film with no such start may have missed as much."}], "members": [{"member": "bare", "note": "It keeps its phase only while its symmetry is held.", "r²SCAN+rVV10": 2.03}, {"member": "2 × (H2O taken up) on each face", "r²SCAN+rVV10": -0.52}, {"member": "2 × (O replaced by 2 F) on each face", "note": "It has left its phase, as it was cut."}]}]}